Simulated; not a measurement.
{"formula": "PdV2Se6", "space_group": "C2/m", "property": "optical response and colour of a metal", "method": {"name": "r²SCAN+rVV10", "program": "dft", "known_error": "In our tests on 21 metals, its reflectance near 633 nm missed the measured one by 4 percentage points in the median, but by 19 to 28 in copper, TiN and AuAl₂, and in an earlier test by 38 in VN."}, "notes": ["The spectrum is that of independent particles, without local fields or spin–orbit coupling. The free electrons' damping isn't calculated, but taken as 0.1 eV. The transitions between bands are smeared by 0.1 eV, and their lifetimes, which would smooth peaks and dips, are left out.", "A reflectance is a flat surface's at normal incidence, and the colour is that of its mirror reflection in daylight. They and ε are means over polarisations. The film is free-standing and has that mean ε, and the sunlight is AM1.5G. The sphere is far smaller than the wavelength, and a value for a range is a mean over photon energy. The dip is the lowest clear local minimum from 390 to 750 nm, and its place is only rough.", "Local fields would change ε most for light polarised perpendicular to its layers.", "The lowest plasmon is taken as the first energy at which ε₁ rises through zero with an ε₂ under 2, or under 5 if that zero is sharp. The strongest peak of energy loss can lie far higher."], "structure": {"cell": {"a": 12.412, "b": 3.212, "c": 10.173, "beta": 115.81}, "sites": [["Pd", "2a", 0, 0, 0], ["V", "4i", 0.3235, 0, 0.7085], ["Se", "4i", 0.0094, 0, 0.2457], ["Se", "4i", 0.218, 0, 0.132], ["Se", "4i", 0.3345, 0, 0.4569]], "relaxed_in": "r²SCAN+rVV10", "starting_structure": "a calculated one, made by putting other elements into a structure from the Materials Project or the Crystallography Open Database and relaxing it with the learned potential PET-OMat"}, "values": {"unscreened_plasma_energy_of_free_electrons_eV": 1.88, "least_unscreened_plasma_energy_over_polarisations_eV": 0.57, "polarisation_of_plasmon_and_onset": "in the direction in which the crystal conducts best", "lowest_plasmon_eV": 7.06, "interband_onset_eV": null, "reflectance_percent": {"450 nm": 44, "550 nm": 42, "633 nm": 43, "650 nm": 44}, "permittivity_at_633_nm": {"ε1": 11, "ε2": 14}, "dip_in_reflectance": {"wavelength_nm": 570, "reflectance_percent": 42}, "interband_ε2": {"0.5 eV": 9.4, "0.75 eV": 14, "1 eV": 16, "1.25 eV": 13, "1.5 eV": 13, "2 eV": 13, "3 eV": 15, "5 eV": 6.8}, "colour_CIELAB": {"L*": 71, "a*": 1, "b*": -1, "C*": 2}, "sunlight_absorbed_by_an_opaque_piece_percent": 56, "daylight_through_a_10_nm_film_percent": 30, "width_of_hyperbolic_range_eV": 0.0, "absorption_of_a_small_sphere_in_water_um2_per_um3": {"400 to 700 nm": 10, "700 to 1350 nm": 3.7}, "mean_interband_ε2_from_800_to_2500_nm": 13}, "ground_state": {"method": "r²SCAN+rVV10", "program": "dft", "energy_above_hull_meV_per_atom": 51, "magnetic_order": "none"}, "notes_on_the_results": {"notes": ["The free electrons' plasma energy is 1.88 eV (2.9 along b, 1.4 at 41° from c and 0.6 at 15° from a). The plasmon is given for light polarised in the direction in which the crystal conducts best. That polarisation's ε₁ first rises through zero at 0.51 eV, but with an ε₂ of 24 that is too damped to count as a plasmon. The lowest zero that is sharp, or has little loss, is the plasmon at 7.06 eV.", "Up to 8 eV, the mean ε₂ of the transitions between bands has local peaks of 16 at 1.0 eV and 17 at 2.6 eV. For light polarised in the direction in which the crystal conducts best, the ε₂ of the transitions between bands is already over 1 at 0.3 eV, the lowest energy that is looked at, so no onset is given. A clear window, in which it stays under 1 just above the plasmon, is looked for only where the plasmon lies under 5 eV.", "At 633 nm, by axis, ε is 2.6 + 13i along b, 13 + 13i at 21° from c and 16 + 14i at 47° from a. Depending on the polarisation, the reflectance runs from 38 to 48%, a contrast of 10 points.", "The absorption of a small sphere of it in water has no strong, clear peak between 0.5 and 5 eV, but rises to 67 μm² per μm³ by 5 eV. The sphere's plasmon needs ε₁ near −3.5 and a small ε₂.", "From 3.08 eV to 6.80 eV, ε₁ is negative for one polarisation and positive for another, and that is the widest of several such stretches. But to count as hyperbolic it has to be larger in size than ε₂ in both, and no such range is 0.05 eV wide. Within that stretch it comes nearest at 5.16 eV, where ε is −3.1 + 5.9i at 37° from c and 2.6 + 6.8i at 11° from a."]}, "run_times": {"this_property": ["r²SCAN+rVV10 single point with independent-particle optics (9 atoms, 400 k-points, 139 bands, k·p interpolation between the k-points): 47 s on 16 vCPUs (AMD EPYC)."]}}